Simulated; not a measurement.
{"material": "TaPd₂ on β-Ga₂O₃(010)", "family": "contacts to zinc oxide and gallium oxide", "design": {"semiconductor": "beta-Ga2O3", "face": "(010)", "contact": "TaPd2"}, "name": "TaPd₂ on β-Ga₂O₃(010)", "semiconductor": "beta-Ga2O3", "semiconductor_face": "(010)", "contact": "TaPd2", "contact_structure": "relaxed from COD 1523675", "contact_space_group": "Immm", "spin": "none, so any magnetic order is left out", "terminating_element": null, "segregated_element": null, "method": "Periodic cells of alternating semiconductor and contact, each with two interfaces and its own orientation of the contact, which takes the strain. The learned potential PET-MAD chose each cell's endings and arrangement. The DFT code then relaxed all but the semiconductor's middle in r²SCAN (PAW, 480 eV). A barrier joins r²SCAN's Fermi level to the bulk's HSE06 band edges through the electrostatic potential in that middle. It and the interface energy are means of the cell's two interfaces. The interface energy is against the bulk semiconductor and the strained contact, whose strain energy is the learned potential's, at the chemical potentials given, which are in the middle of any range that is left free, and against the pure element for any added atoms. That with no reservoir has each cell at the potentials that favour it least, of those that the two crystals allow. A relaxation has settled once its forces are under 0.12 eV/Å and the next step promises under 0.03 eV, or once they are under 0.35 eV/Å and two steps have gained under 0.03 eV.", "check_against_measurements": {"summary": "This method failed its comparison with measurements on such contacts. Against published electron barriers of 28 contacts on ZnO and β-Ga₂O₃, it was 0.57 eV off (root mean square), and 0.28 eV too low on average. The difference between two contacts was 0.75 eV off, which is worse than the 0.25 eV of predicting none, as it makes barriers vary with the metal far more than measured ones do. Compounds and interface energies are unchecked. That comparison came before the search was made to favour stoichiometric faces, and a rerun of most of its cases was still worse than predicting none. The calculated gaps of ZnO and β-Ga₂O₃ are only 2.50 and 4.19 eV, against a measured 3.35 (as quoted in Allen's thesis, University of Canterbury, 2008) and 4.88 (as quoted by Mock et al., Physical Review B 96, 245205, 2017), so hole barriers are probably too low. So these values are this method's, and aren't known to be a real contact's.", "properties": {}}, "notes": ["with one cell, the barrier is that of the arrangement found, and another search could give a different one", "every interface is clean and at 0 K; the search lets the outer 3 to 4 Å of each crystal mix, which for a reactive metal can take up most or all of the contact, as that may be only 11 Å thick", "the search is short and can miss the lowest arrangement, and the barriers have no image lowering or band bending", "the k-mesh is shifted to leave out the zone's centre, so states at a band's very edge aren't sampled; a negative barrier means that the Fermi level lies in the band, and its size is rough", "in choosing the cells, any more or less O than a stoichiometric face has was priced at whichever end of the semiconductor's range of chemical potentials favours it least"], "caution": "Some of these results are doubtful; see the notes after them.", "electron_barrier_eV": 0.35, "hole_barrier_eV": 3.83, "hse06_band_gap_eV": 4.19, "interface_energy_J_per_m2": 1.07, "interface_energy_with_no_reservoir_J_per_m2": 1.07, "values_are": "means over the cells", "cells_without_a_result": 0, "barrier_standard_error_eV": 0.27, "barrier_standard_error_is": "from the 0.27 eV by which such a contact's cells usually scatter", "chemical_potentials_against_the_elements_eV": {"Ga": -2.61, "O": -1.74, "Ta": -0.7, "Pd": -0.35}, "cells": [{"contact_face": "(001)", "contact_strains_percent": [3.5, 0.8], "area_angstrom2": 69.1, "formula": "Ga60O90Pd36Ta18", "electron_barrier_eV": 0.35, "hole_barrier_eV": 3.83, "interface_energy_J_per_m2": 1.07, "rough_electron_barriers_at_the_semiconductors_upper_and_lower_faces_from_the_field_in_its_middle_eV": [0.21, 0.5], "k_mesh": [6, 2, 1], "largest_force_eV_per_angstrom": 0.111, "relaxation_settled": true, "thickest_mixed_layer_angstrom": 0.0, "contact_atoms": 54, "contact_atoms_over_3.6_angstrom_from_the_semiconductors": 36, "structure_from_the_learned_potential": {"lattice_angstrom": [[5.808, 0.0, 0.0], [2.884, 11.902, 0.0], [1.308, -2.001, 36.076]], "species": ["Pd", "Pd", "Pd", "Pd", "Pd", "Pd", "Pd", "Pd", "Pd", "Pd", "Pd", "Pd", "Ta", "Ta", "Ta", "Ga", "Ga", "O", "O", "Ga", "Ga", "O", "O", "O", "O", "O", "O", "O", "O", "O", "O", "Ga", "Ga", "Ga", "Ga", "Ga", "Ga", "O", "O", "O", "O", "O", "O", "Ga", "Ga", "O", "O", "O", "O", "O", "O", "Ga", "Ga", "Ga", "Ga", "Ga", "Ga", "Ga", "Ga", "O", "O", "O", "O", "O", "O", "Ga", "Ga", "Ga", "Ga", "O", "O", "O", "O", "O", "O", "Ga", "Ga", "Ga", "Ga", "O", "O", "O", "O", "O", "O", "Ga", "Ga", "Ga", "Ga", "O", "O", "O", "O", "O", "O", "Ga", "Ga", "Ga", "Ga", "O", "O", "O", "O", "O", "O", "Ga", "Ga", "Ga", "Ga", "O", "O", "O", "O", "O", "O", "Ga", "Ga", "Ga", "Ga", "O", "O", "O", "O", "O", "O", "Ga", "Ga", "Ga", "Ga", "O", "O", "O", "O", "O", "O", "Ga", "Ga", "Ga", "Ga", "O", "O", "O", "O", "O", "O", "Ga", "Ga", "Ga", "Ga", "O", "O", "O", "O", "O", "O", "O", "O", "Ga", "Ga", "O", "O", "O", "O", "Ga", "Ga", "Ta", "Ta", "Ta", "Pd", "Pd", "Pd", "Pd", "Pd", "Pd", "Pd", "Pd", "Pd", "Pd", "Pd", "Pd", "Ta", "Ta", "Ta", "Ta", "Ta", "Ta", "Pd", "Pd", "Pd", "Pd", "Pd", "Pd", "Pd", "Pd", "Pd", "Pd", "Pd", "Pd", "Ta", "Ta", "Ta", "Ta", "Ta", "Ta"], "cartesian_positions_angstrom": [[7.264, 5.946, -16.163], [7.278, 9.954, -16.144], [1.439, 1.928, -16.141], [4.36, 5.945, -16.137], [4.331, 1.956, -16.106], [4.388, 9.936, -16.105], [5.764, 3.93, -14.765], [2.956, 7.958, -14.767], [2.78, 3.976, -14.645], [5.939, 7.91, -14.644], [5.817, -0.008, -14.599], [5.801, 11.898, -14.588], [7.271, 9.884, -13.536], [1.432, 1.994, -13.54], [1.463, 5.945, -13.496], [4.401, 0.848, -12.506], [4.304, 11.042, -12.506], [2.824, 6.396, -12.291], [5.915, 5.613, -12.233], [5.548, 7.93, -12.149], [3.141, 3.936, -12.143], [2.786, 9.814, -12.129], [5.915, 2.085, -12.128], [2.815, 1.945, -12.057], [5.89, 9.95, -12.06], [4.38, 0.066, -10.75], [4.322, 11.829, -10.75], [7.033, 8.058, -10.633], [1.658, 3.841, -10.636], [4.206, 4.013, -10.627], [4.491, 7.899, -10.622], [2.834, 7.15, -10.607], [5.863, 4.762, -10.6], [7.272, 10.067, -10.513], [1.416, 1.826, -10.514], [4.374, 1.068, -9.184], [4.317, 10.827, -9.183], [2.836, 6.026, -9.156], [5.858, 5.876, -9.145], [2.789, 2.039, -9.116], [5.904, 9.86, -9.11], [2.727, 9.914, -9.11], [5.963, 1.985, -9.112], [2.971, 4.083, -9.081], [5.722, 7.818, -9.08], [4.323, 0.054, -7.64], [4.373, 11.848, -7.642], [4.186, 4.004, -7.606], [4.503, 7.898, -7.606], [1.581, 3.884, -7.62], [7.11, 8.017, -7.619], [2.887, 7.032, -7.592], [5.803, 4.868, -7.587], [7.321, 10.028, -7.557], [1.371, 1.874, -7.558], [4.339, 10.836, -6.084], [4.352, 1.067, -6.083], [2.984, 4.065, -6.049], [5.706, 7.837, -6.05], [2.737, 9.939, -6.086], [5.955, 1.964, -6.088], [5.923, 9.842, -6.102], [2.768, 2.059, -6.101], [2.843, 5.995, -6.088], [5.853, 5.907, -6.086], [5.802, 4.873, -4.557], [2.89, 7.029, -4.557], [7.328, 10.013, -4.557], [1.364, 1.888, -4.557], [4.192, 3.996, -4.557], [4.5, 7.906, -4.557], [1.58, 3.888, -4.557], [7.111, 8.013, -4.557], [4.309, 0.045, -4.557], [4.382, 11.857, -4.557], [4.339, 10.824, -3.038], [4.352, 1.078, -3.038], [2.982, 4.062, -3.038], [5.709, 7.839, -3.038], [2.729, 9.947, -3.038], [5.962, 1.955, -3.038], [5.926, 9.839, -3.038], [2.766, 2.062, -3.038], [2.847, 5.996, -3.038], [5.844, 5.906, -3.038], [5.802, 4.873, -1.519], [2.89, 7.029, -1.519], [7.328, 10.013, -1.519], [1.364, 1.888, -1.519], [4.192, 3.996, -1.519], [4.5, 7.906, -1.519], [1.58, 3.888, -1.519], [7.111, 8.013, -1.519], [4.309, 0.045, -1.519], [4.382, 11.857, -1.519], [4.339, 10.824, 0.0], [4.352, 1.078, 0.0], [2.982, 4.062, 0.0], [5.709, 7.839, 0.0], [2.729, 9.947, 0.0], [5.962, 1.955, 0.0], [5.926, 9.839, 0.0], [2.766, 2.062, 0.0], [2.847, 5.996, 0.0], [5.844, 5.906, 0.0], [5.802, 4.873, 1.519], [2.89, 7.029, 1.519], [7.328, 10.013, 1.519], [1.364, 1.888, 1.519], [4.192, 3.996, 1.519], [4.5, 7.906, 1.519], [1.58, 3.888, 1.519], [7.111, 8.013, 1.519], [4.309, 0.045, 1.519], [4.382, 11.857, 1.519], [4.339, 10.824, 3.038], [4.352, 1.078, 3.038], [2.982, 4.062, 3.038], [5.709, 7.839, 3.038], [2.729, 9.947, 3.038], [5.962, 1.955, 3.038], [5.926, 9.839, 3.038], [2.766, 2.062, 3.038], [2.847, 5.996, 3.038], [5.844, 5.906, 3.038], [5.802, 4.873, 4.557], [2.89, 7.029, 4.557], [7.328, 10.013, 4.557], [1.364, 1.888, 4.557], [4.192, 3.996, 4.557], [4.5, 7.906, 4.557], [1.58, 3.888, 4.557], [7.111, 8.013, 4.557], [4.309, 0.045, 4.557], [4.382, 11.857, 4.557], [4.344, 10.837, 6.108], [4.342, 1.066, 6.108], [2.966, 4.089, 6.031], [5.729, 7.816, 6.027], [2.752, 9.916, 6.072], [5.935, 1.986, 6.067], [5.937, 9.864, 6.063], [2.75, 2.04, 6.075], [2.848, 6.036, 6.134], [5.862, 5.871, 6.116], [1.366, 1.806, 7.484], [7.313, 10.096, 7.484], [5.808, 4.762, 7.587], [2.903, 7.16, 7.599], [4.17, 3.952, 7.542], [7.09, 8.044, 7.591], [4.55, 7.939, 7.553], [1.613, 3.858, 7.616], [4.369, 0.09, 7.688], [4.314, 11.814, 7.688], [5.915, 9.958, 8.977], [2.77, 1.931, 9.016], [5.736, 7.933, 9.042], [3.02, 3.88, 9.054], [5.894, 2.076, 9.071], [2.774, 9.837, 9.088], [5.713, 5.646, 9.198], [2.925, 6.499, 9.322], [4.3, 11.012, 9.444], [4.372, 0.853, 9.451], [4.309, 5.938, 10.453], [7.239, 9.889, 10.512], [1.379, 1.952, 10.521], [5.672, 11.848, 11.545], [5.686, 0.016, 11.573], [5.667, 7.95, 11.609], [2.805, 3.955, 11.611], [5.717, 3.883, 11.73], [2.727, 7.913, 11.739], [4.196, 9.93, 13.06], [4.22, 1.932, 13.073], [7.112, 5.918, 13.079], [4.232, 5.931, 13.094], [7.111, 9.938, 13.108], [1.353, 1.918, 13.112], [5.664, 7.925, 14.427], [2.761, 7.913, 14.421], [8.566, 11.884, 14.461], [5.674, 3.928, 14.426], [5.662, 11.869, 14.448], [2.773, 3.945, 14.426], [4.225, 5.931, 15.832], [7.118, 5.932, 15.817], [7.119, 9.894, 15.845], [4.228, 1.961, 15.827], [4.211, 9.895, 15.82], [1.319, 1.966, 15.846], [5.665, 7.918, 17.206], [2.765, 7.904, 17.189], [8.566, 11.874, 17.212], [5.673, 3.948, 17.197], [5.659, 11.883, 17.197], [2.771, 3.95, 17.194], [7.111, 9.891, 18.598], [4.206, 9.888, 18.579], [1.309, 1.953, 18.606], [7.108, 5.939, 18.598], [4.228, 1.946, 18.606], [4.22, 5.935, 18.603]]}, "structure_relaxed_in_r2scan": {"lattice_angstrom": [[5.808, 0.0, 0.0], [2.884, 11.902, 0.0], [1.304, -1.993, 36.071]], "species": ["Pd", "Pd", "Pd", "Pd", "Pd", "Pd", "Pd", "Pd", "Pd", "Pd", "Pd", "Pd", "Ta", "Ta", "Ta", "Ga", "Ga", "O", "O", "Ga", "Ga", "O", "O", "O", "O", "O", "O", "O", "O", "O", "O", "Ga", "Ga", "Ga", "Ga", "Ga", "Ga", "O", "O", "O", "O", "O", "O", "Ga", "Ga", "O", "O", "O", "O", "O", "O", "Ga", "Ga", "Ga", "Ga", "Ga", "Ga", "Ga", "Ga", "O", "O", "O", "O", "O", "O", "Ga", "Ga", "Ga", "Ga", "O", "O", "O", "O", "O", "O", "Ga", "Ga", "Ga", "Ga", "O", "O", "O", "O", "O", "O", "Ga", "Ga", "Ga", "Ga", "O", "O", "O", "O", "O", "O", "Ga", "Ga", "Ga", "Ga", "O", "O", "O", "O", "O", "O", "Ga", "Ga", "Ga", "Ga", "O", "O", "O", "O", "O", "O", "Ga", "Ga", "Ga", "Ga", "O", "O", "O", "O", "O", "O", "Ga", "Ga", "Ga", "Ga", "O", "O", "O", "O", "O", "O", "Ga", "Ga", "Ga", "Ga", "O", "O", "O", "O", "O", "O", "Ga", "Ga", "Ga", "Ga", "O", "O", "O", "O", "O", "O", "O", "O", "Ga", "Ga", "O", "O", "O", "O", "Ga", "Ga", "Ta", "Ta", "Ta", "Pd", "Pd", "Pd", "Pd", "Pd", "Pd", "Pd", "Pd", "Pd", "Pd", "Pd", "Pd", "Ta", "Ta", "Ta", "Ta", "Ta", "Ta", "Pd", "Pd", "Pd", "Pd", "Pd", "Pd", "Pd", "Pd", "Pd", "Pd", "Pd", "Pd", "Ta", "Ta", "Ta", "Ta", "Ta", "Ta"], "cartesian_positions_angstrom": [[7.249, 5.95, -16.142], [7.267, 9.967, -16.128], [1.425, 1.924, -16.126], [4.348, 5.95, -16.116], [4.307, 1.957, -16.081], [4.38, 9.936, -16.084], [5.734, 3.957, -14.72], [2.96, 7.937, -14.724], [2.796, 3.985, -14.645], [5.897, 7.914, -14.645], [5.808, -0.003, -14.562], [5.788, 11.897, -14.521], [7.308, 9.854, -13.542], [1.39, 2.038, -13.542], [1.445, 5.948, -13.496], [4.379, 0.85, -12.492], [4.32, 11.05, -12.489], [2.807, 6.225, -12.2], [5.891, 5.682, -12.196], [5.447, 7.938, -12.231], [3.256, 3.961, -12.234], [2.784, 9.817, -12.084], [5.916, 2.084, -12.084], [2.818, 1.976, -12.019], [5.883, 9.925, -12.019], [4.368, 0.051, -10.728], [4.33, 11.85, -10.726], [7.059, 8.057, -10.567], [1.638, 3.843, -10.567], [4.217, 4.02, -10.636], [4.481, 7.882, -10.635], [2.827, 7.118, -10.607], [5.872, 4.784, -10.606], [7.276, 10.045, -10.531], [1.422, 1.857, -10.531], [4.376, 1.059, -9.192], [4.32, 10.843, -9.19], [2.845, 6.015, -9.128], [5.851, 5.887, -9.126], [2.796, 2.041, -9.077], [5.9, 9.862, -9.077], [2.725, 9.942, -9.087], [5.971, 1.96, -9.088], [2.978, 4.077, -9.117], [5.719, 7.825, -9.116], [4.319, 0.05, -7.627], [4.375, 11.851, -7.626], [4.187, 4.01, -7.603], [4.507, 7.892, -7.603], [1.584, 3.886, -7.58], [7.111, 8.015, -7.579], [2.889, 7.028, -7.594], [5.806, 4.873, -7.594], [7.319, 10.023, -7.572], [1.375, 1.878, -7.572], [4.339, 10.835, -6.096], [4.354, 1.066, -6.096], [2.984, 4.062, -6.079], [5.709, 7.839, -6.079], [2.731, 9.95, -6.068], [5.962, 1.951, -6.069], [5.924, 9.845, -6.068], [2.769, 2.056, -6.069], [2.848, 5.995, -6.074], [5.845, 5.906, -6.074], [5.802, 4.873, -4.557], [2.89, 7.029, -4.557], [7.328, 10.013, -4.557], [1.364, 1.888, -4.557], [4.192, 3.996, -4.557], [4.5, 7.906, -4.557], [1.58, 3.888, -4.557], [7.111, 8.013, -4.557], [4.309, 0.045, -4.557], [4.382, 11.857, -4.557], [4.339, 10.824, -3.038], [4.352, 1.078, -3.038], [2.982, 4.062, -3.038], [5.709, 7.839, -3.038], [2.729, 9.947, -3.038], [5.962, 1.955, -3.038], [5.926, 9.839, -3.038], [2.766, 2.062, -3.038], [2.847, 5.996, -3.038], [5.844, 5.906, -3.038], [5.802, 4.873, -1.519], [2.89, 7.029, -1.519], [7.328, 10.013, -1.519], [1.364, 1.888, -1.519], [4.192, 3.996, -1.519], [4.5, 7.906, -1.519], [1.58, 3.888, -1.519], [7.111, 8.013, -1.519], [4.309, 0.045, -1.519], [4.382, 11.857, -1.519], [4.339, 10.824, 0.0], [4.352, 1.078, 0.0], [2.982, 4.062, 0.0], [5.709, 7.839, 0.0], [2.729, 9.947, 0.0], [5.962, 1.955, 0.0], [5.926, 9.839, 0.0], [2.766, 2.062, 0.0], [2.847, 5.996, 0.0], [5.844, 5.906, 0.0], [5.802, 4.873, 1.519], [2.89, 7.029, 1.519], [7.328, 10.013, 1.519], [1.364, 1.888, 1.519], [4.192, 3.996, 1.519], [4.5, 7.906, 1.519], [1.58, 3.888, 1.519], [7.111, 8.013, 1.519], [4.309, 0.045, 1.519], [4.382, 11.857, 1.519], [4.339, 10.824, 3.038], [4.352, 1.078, 3.038], [2.982, 4.062, 3.038], [5.709, 7.839, 3.038], [2.729, 9.947, 3.038], [5.962, 1.955, 3.038], [5.926, 9.839, 3.038], [2.766, 2.062, 3.038], [2.847, 5.996, 3.038], [5.844, 5.906, 3.038], [5.802, 4.873, 4.557], [2.89, 7.029, 4.557], [7.328, 10.013, 4.557], [1.364, 1.888, 4.557], [4.192, 3.996, 4.557], [4.5, 7.906, 4.557], [1.58, 3.888, 4.557], [7.111, 8.013, 4.557], [4.309, 0.045, 4.557], [4.382, 11.857, 4.557], [4.358, 10.829, 6.115], [4.356, 1.069, 6.118], [2.97, 4.088, 6.055], [5.733, 7.815, 6.052], [2.757, 9.927, 6.047], [5.954, 1.974, 6.052], [5.95, 9.863, 6.037], [2.763, 2.037, 6.039], [2.849, 6.035, 6.115], [5.851, 5.865, 6.113], [1.394, 1.812, 7.495], [7.345, 10.084, 7.499], [5.818, 4.748, 7.601], [2.89, 7.14, 7.61], [4.175, 3.954, 7.54], [7.082, 8.033, 7.582], [4.522, 7.957, 7.525], [1.631, 3.86, 7.573], [4.391, 0.08, 7.662], [4.334, 11.819, 7.661], [5.969, 9.964, 8.938], [2.795, 1.921, 8.98], [5.655, 8.024, 9.058], [3.029, 3.872, 9.072], [5.932, 2.087, 9.028], [2.814, 9.848, 9.078], [5.751, 5.524, 9.246], [2.971, 6.411, 9.278], [4.341, 11.034, 9.436], [4.389, 0.86, 9.438], [4.372, 5.952, 10.455], [7.303, 9.919, 10.542], [1.352, 1.976, 10.536], [5.54, 11.814, 11.528], [5.56, 0.072, 11.593], [5.602, 7.999, 11.584], [2.809, 3.955, 11.577], [5.681, 3.87, 11.765], [2.671, 7.904, 11.751], [4.117, 9.942, 13.08], [4.144, 1.936, 13.093], [7.071, 5.921, 13.067], [4.206, 5.939, 13.079], [7.034, 9.955, 13.114], [1.314, 1.916, 13.122], [5.626, 7.931, 14.438], [2.725, 7.915, 14.42], [8.521, 11.905, 14.493], [5.637, 3.93, 14.44], [5.621, 11.869, 14.465], [2.735, 3.976, 14.437], [4.193, 5.939, 15.841], [7.08, 5.944, 15.824], [7.092, 9.9, 15.863], [4.195, 1.973, 15.839], [4.173, 9.9, 15.84], [1.288, 1.973, 15.872], [5.633, 7.924, 17.215], [2.735, 7.91, 17.191], [8.539, 11.886, 17.224], [5.646, 3.959, 17.196], [5.635, 11.885, 17.196], [2.744, 3.965, 17.191], [7.091, 9.899, 18.604], [4.185, 9.901, 18.574], [1.296, 1.962, 18.628], [7.076, 5.947, 18.571], [4.219, 1.976, 18.576], [4.199, 5.942, 18.618]]}}], "notes_on_the_results": {"notes": ["at electron barriers under 0.31 eV the Fermi level is inside r²SCAN's own conduction band, whose electrons may hold the barrier up", "the valence edge is the highest level on the k-mesh, without spin–orbit coupling, so the gap and the hole barrier may be a little over this method's converged values"]}, "run_times": ["structure search with the learned potential PET-MAD (204 atoms): 715 s on 16 vCPUs (Intel Xeon).", "r²SCAN relaxation (204 atoms): 591 s on 16 vCPUs (Intel Xeon).", "r²SCAN single point (204 atoms): 1,253 s on 16 vCPUs (AMD EPYC)."]}